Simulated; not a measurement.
{"formula": "PaGe3", "space_group": "Pm-3m", "property": "Bader charges", "method": {"name": "r²SCAN, with Bader's analysis of the density", "program": "our DFT code", "known_error": "In our tests on over 100 crystals, our DFT code's and VASP's mean charges of an element differed by 0.01 e in the median, and by about 0.3 e at most, in perchlorates, where our DFT code's match a calculation with all the electrons."}, "notes": ["A Bader charge is not an oxidation state: in a salt it's usually smaller, and in an alloy it also counts how the atoms share the space.", "Our own script averages the atoms' charges, and gives any maximum of the density on a bond between two like atoms of a non-metal or metalloid to those atoms.", "Electrons between the atoms, as in an electride, count as an atom's unless the density has a maximum there.", "The values leave out spin–orbit coupling.", "The remaining notes are on the crystal's structure and ground state.", "Few compounds of Pa have been made, so a missing competing phase is likelier than usual.", "DFT can miss strong correlation in the 5f bands of protactinium, so the real states at the Fermi level may be quite different."], "structure": {"cell": {"a": 4.254}, "sites": [["Pa", "1a", 0, 0, 0], ["Ge", "3c", 0, 0.5, 0.5]], "relaxed_in": "r²SCAN", "starting_structure": "a calculated one from the Materials Project"}, "values": {"mean_charges_e": {"Pa": 1.54, "Ge": -0.51}, "mean_basin_volumes_Å3": {"Pa": 19.8, "Ge": 19.1}}, "ground_state": {"method": "r²SCAN", "program": "our DFT code", "energy_above_hull_meV_per_atom": 0, "magnetic_order": "none"}, "run_times": {"this_property": ["Our DFT code, r²SCAN single point with Bader charges (4 atoms, 2,916 k-points): 8 s on 4 vCPUs (AMD EPYC)."]}}